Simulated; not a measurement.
{"series": "surface segregation, as the crystal changes (dopant: In; face: (001)-2×1; cover: none; strain: strained by −3.0% in its plane)", "what_changes": "the crystal", "about": "These values are gathered from the members' own records, and the series may have further members that aren't given here. A pair of members is compared in the methods that have both. The methods disagree on it if two put it in opposite orders, each by more than any stated margin, and it's otherwise too close to tell if one is within that margin. Signs are counted likewise. A percentage is null where the mean size is within the margin. Agreement between methods doesn't show that they're right.", "quantities": [{"quantity": "the segregation energy from a deep layer to the lowest site in the outermost layer of the atoms that it replaces, with any cover left in place, in eV", "methods_and_checks": ["Plane-wave PAW DFT on slabs in the DFT code, with no zero-point terms. The structures were relaxed with r²SCAN+rVV10, and any other method is a single point on those. This sort of step missed our check against measurements. Against 6 measured segregation enthalpies on Si(001) and Ge(001), r²SCAN+rVV10 was off by 0.29 eV on average (53% of their mean size), and too low in 4. On the same structures the error was 0.30 eV (53%) in HSE06-D3(BJ), 0.26 eV (47%) in rev-vdW-DF2, 0.28 eV (51%) in RPBE. Of 9 differences over 0.3 eV between those cases, r²SCAN+rVV10 had the right sign in 8, and was off by 0.39 eV (72%) on average. The references are all one laboratory's, from growth that may not have reached equilibrium, and no compound was checked. RPBE has no dispersion term, so can put a state that dispersion binds, as it does a large adsorbed molecule, far too high. The methods' agreement is therefore also counted without it. "], "members": [{"member": "Ge, in a cell of four dimers", "note": "Its own record lists a doubt.", "r²SCAN+rVV10": -1.1, "HSE06-D3(BJ)": -1.13, "rev-vdW-DF2": -0.99, "RPBE": -1.08}, {"member": "Si", "note": "Its own record lists a doubt. The program warned of one of its states in HSE06-D3(BJ).", "r²SCAN+rVV10": -1.69, "HSE06-D3(BJ)": -1.75, "rev-vdW-DF2": -1.66, "RPBE": -1.72}], "agreement": {"margin": 0.03, "all methods but RPBE": {"on_each_member's_sign": {"agree": 2, "disagree": 0}, "on_each_pair's_order": {"agree": 1, "disagree": 0}}, "all methods": {"on_each_member's_sign": {"agree": 2, "disagree": 0}, "on_each_pair's_order": {"agree": 1, "disagree": 0}}, "HSE06-D3(BJ) against r²SCAN+rVV10": {"on_each_member's_sign": {"agree": 2, "disagree": 0}, "on_each_pair's_order": {"agree": 1, "disagree": 0}, "mean_difference": -0.045, "mean_absolute_difference_as_percent_of_the_mean_size": 3.2, "mean_absolute_difference_in_changes_between_members_as_percent_of_their_mean_size": 5.1}, "rev-vdW-DF2 against r²SCAN+rVV10": {"on_each_member's_sign": {"agree": 2, "disagree": 0}, "on_each_pair's_order": {"agree": 1, "disagree": 0}, "mean_difference": 0.07, "mean_absolute_difference_as_percent_of_the_mean_size": 5.0, "mean_absolute_difference_in_changes_between_members_as_percent_of_their_mean_size": 13.6}, "RPBE against r²SCAN+rVV10": {"on_each_member's_sign": {"agree": 2, "disagree": 0}, "on_each_pair's_order": {"agree": 1, "disagree": 0}, "mean_difference": -0.005, "mean_absolute_difference_as_percent_of_the_mean_size": 1.8, "mean_absolute_difference_in_changes_between_members_as_percent_of_their_mean_size": 8.5}}}, {"quantity": "the segregation energy from a deep layer to the lowest site in the second outermost layer of the atoms that it replaces, with any cover left in place, in eV", "methods_and_checks": ["Plane-wave PAW DFT on slabs in the DFT code, with no zero-point terms. The structures were relaxed with r²SCAN+rVV10, and any other method is a single point on those. This sort of step missed our check against measurements. Against 6 measured segregation enthalpies on Si(001) and Ge(001), r²SCAN+rVV10 was off by 0.29 eV on average (53% of their mean size), and too low in 4. On the same structures the error was 0.30 eV (53%) in HSE06-D3(BJ), 0.26 eV (47%) in rev-vdW-DF2, 0.28 eV (51%) in RPBE. Of 9 differences over 0.3 eV between those cases, r²SCAN+rVV10 had the right sign in 8, and was off by 0.39 eV (72%) on average. The references are all one laboratory's, from growth that may not have reached equilibrium, and no compound was checked. RPBE has no dispersion term, so can put a state that dispersion binds, as it does a large adsorbed molecule, far too high. The methods' agreement is therefore also counted without it. "], "members": [{"member": "Ge, in a cell of four dimers", "note": "Its own record lists a doubt.", "r²SCAN+rVV10": -0.42, "HSE06-D3(BJ)": -0.38, "rev-vdW-DF2": -0.43, "RPBE": -0.48}, {"member": "Si", "note": "Its own record lists a doubt. The program warned of one of its states in HSE06-D3(BJ).", "r²SCAN+rVV10": -0.89, "HSE06-D3(BJ)": -0.96, "rev-vdW-DF2": -0.78, "RPBE": -0.76}], "agreement": {"margin": 0.03, "all methods but RPBE": {"on_each_member's_sign": {"agree": 2, "disagree": 0}, "on_each_pair's_order": {"agree": 1, "disagree": 0}}, "all methods": {"on_each_member's_sign": {"agree": 2, "disagree": 0}, "on_each_pair's_order": {"agree": 1, "disagree": 0}}, "HSE06-D3(BJ) against r²SCAN+rVV10": {"on_each_member's_sign": {"agree": 2, "disagree": 0}, "on_each_pair's_order": {"agree": 1, "disagree": 0}, "mean_difference": -0.015, "mean_absolute_difference_as_percent_of_the_mean_size": 8.4, "mean_absolute_difference_in_changes_between_members_as_percent_of_their_mean_size": 23.4}, "rev-vdW-DF2 against r²SCAN+rVV10": {"on_each_member's_sign": {"agree": 2, "disagree": 0}, "on_each_pair's_order": {"agree": 1, "disagree": 0}, "mean_difference": 0.05, "mean_absolute_difference_as_percent_of_the_mean_size": 9.2, "mean_absolute_difference_in_changes_between_members_as_percent_of_their_mean_size": 25.5}, "RPBE against r²SCAN+rVV10": {"on_each_member's_sign": {"agree": 2, "disagree": 0}, "on_each_pair's_order": {"agree": 1, "disagree": 0}, "mean_difference": 0.035, "mean_absolute_difference_as_percent_of_the_mean_size": 14.5, "mean_absolute_difference_in_changes_between_members_as_percent_of_their_mean_size": 40.4}}}]}